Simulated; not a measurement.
{"formula": "SrPdF5", "space_group": "C2/c", "property": "relaxed structure and formation energy", "method": {"name": "r²SCAN", "program": "dft", "known_error": "On oxides and halides in our tests, it missed measured formation enthalpies by 0.07 eV per atom and volumes by 1% on average. Its competing phases and elements may have used any of our builds. Put on one zero, their energies agreed within 0.13 meV per atom in nine of ten, but about one magnetic run in fifty ended in another state."}, "notes": ["DFT took every step of the relaxation. No distortion of lower symmetry was looked for, except any that an order of spins or orbitals brings, so the crystal may be unstable against one.", "The hull is built from a list of measured and predicted phases of these elements, in the same method. Most of those were relaxed by a learned potential and then loosely by DFT, which in a few left the potential's cell as it was.", "In our tests the cohesive energies of 22 transition metals missed by 0.4 eV per atom on average, and a compound carries its elements' errors in proportion.", "A label such as F1 counts that element's sites, in the structure's order.", "The formation energy is relative to fcc Sr (ferromagnetic in r²SCAN, unlike the real metal; the moments lower that metal by about 8 meV per Sr atom), fcc Pd (ferromagnetic in r²SCAN, unlike the real metal; the moments lower that metal by about 10 meV per Pd atom) and F₂ molecules.", "Our list of phases has no other structure of this formula, so none was compared.", "r²SCAN can choose the wrong magnetic order, or give one to a crystal that really has none."], "caution": "Some of these results are doubtful; see the notes after them.", "structure": {"cell": {"a": 9.561, "b": 6.575, "c": 8.405, "beta": 116.18}, "sites": [["Sr", "4e", 0, 0.4534, 0.25], ["Pd", "4a", 0, 0, 0], ["F", "4e", 0, 0.0707, 0.25], ["F", "8f", 0.0079, 0.2987, 0.9771], ["F", "8f", 0.2248, 0.0136, 0.6141]], "relaxed_in": "r²SCAN", "before_relaxation": {"source": "a calculated one from the Alexandria database", "space_group": "C2/c", "cell": {"a": 9.662, "b": 6.628, "c": 8.53, "beta": 116.16}, "sites": [["Sr", "4e", 0, 0.4528, 0.25], ["Pd", "4a", 0, 0, 0], ["F", "4e", 0, 0.063, 0.25], ["F", "8f", 0.0085, 0.2998, 0.9785], ["F", "8f", 0.2264, 0.0147, 0.6141]]}}, "values": {"formation_energy_eV_per_atom": -2.662, "energy_above_hull_meV_per_atom": 27, "cohesive_energy_eV_per_atom": 4.13, "band_gap_eV": 1.16, "gap_is_direct": false, "least_direct_gap_eV": 1.34, "density_g_per_cm3": 4.05, "volume_Å3_per_atom": 16.93, "magnetic_order": "antiferromagnetic", "kind_of_order_is_decided_in_this_method": true, "net_moment_μB_per_formula_unit": 0.0, "dimensions_of_bonding": 3, "is_polar": false, "nearest_neighbours_Å": {"Pd–F": 1.93, "Sr–F": 2.37}, "neighbours": {"Sr": "7 F at 2.37 to 2.54 Å [distorted SrF₇ pentagonal bipyramid]", "Pd": "6 F (2 at 1.93, 2 at 1.98 and 2 at 2.15 Å) [PdF₆ octahedron, uneven bonds, angles 84 to 96°]", "F1": "2 Pd at 2.15 Å (155° apart) and 1 Sr at 2.52 Å", "F2": "1 Pd at 1.98 Å and 2 Sr at 2.49 and 2.54 Å", "F3": "1 Pd at 1.93 Å and 1 Sr at 2.37 Å"}, "shortest_distances_of_other_pairs_Å": {"Sr–Pd": 3.65}, "lowest_mixture_of_other_formulas": [{"formula": "SrPdF6", "space_group": "R-3", "share_of_atoms": 0.571, "formation_energy_eV_per_atom": -2.578, "structure_is_by_analogy": true}, {"formula": "SrPdF4", "space_group": "I4/mcm", "share_of_atoms": 0.429, "formation_energy_eV_per_atom": -2.837, "structure_is_from": "the Materials Project"}], "energy_above_that_mixture_meV_per_atom": 27}, "notes_on_the_results": {"notes": ["Through its 7 F, Sr shares edges with 2 Sr and 2 Pd, and corners with 4 Pd. Through its 6 F, Pd shares edges with 2 Sr, and corners with 4 Sr and 2 Pd (Pd–F–Pd 155°).", "Started from a learned potential's guess instead, DFT relaxes the crystal into another form, which isn't clearly lower.", "The band gap is indirect, from the zone-boundary point k = (0.5, 0.5, −0.5) to the zone-boundary point k = (1, 0, 0). The least direct gap lies at a point near k = (0.77, 0, −0.52). Here k is in the reciprocal axes of the conventional cell.", "Without a U, the gap in r²SCAN of a compound with moments on an open d shell can be several times too narrow."]}, "run_times": {"relaxation_and_ground_state": ["The learned potential PET-MAD, first guess at the structure, which DFT may not use (14 atoms): 15 s on 4 vCPUs (Intel Xeon).", "r²SCAN single point, 12 runs (14 atoms): from 11 s (144 k-points, light settings) to 25 s (240 k-points, spin-polarised) on 4 vCPUs, summing to 2.9 min.", "r²SCAN single point, 25 runs: from 8 s (14 atoms, 240 k-points) to 38 s (56 atoms, 45 k-points, spin-polarised, light settings) on 16 vCPUs, summing to 7.8 min.", "r²SCAN relaxation, 11 runs (14 atoms): from 8 s (75 k-points, spin-polarised, 2 steps) to 49 s (192 k-points, spin-polarised, 15 steps) on 16 vCPUs (AMD EPYC), summing to 3.2 min.", "r²SCAN relaxation (14 atoms, 189 k-points, spin-polarised, 8 steps): 5 s on one H100 GPU.", "r²SCAN single point, 2 runs (spin-polarised): 26 s (28 atoms, 72 k-points, light settings) and 2.2 min (14 atoms, 384 k-points) on 16 vCPUs (AMD EPYC).", "r²SCAN single point with band energies, 3 runs (14 atoms, 189 k-points, spin-polarised): from 23 s (bands at 30 k-points) to 31 s (bands at 80 k-points) on 16 vCPUs (AMD EPYC), summing to 85 s.", "Together these used 4.2 vCPU-hours and 5 s of an H100."]}}